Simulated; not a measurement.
{"series": "the step X• + H₂O → X–OH + H (X is the site's own atom), at the dangling bonds in a stack of HfO₂ on Si(001)", "what_changes": "the site", "about": "These values are gathered from the members' own records, and the series may have further members that aren't given here. A pair of members is compared in the methods that have both. The methods disagree on it if two put it in opposite orders, each by more than any stated margin, and it's otherwise too close to tell if one is within that margin. Signs are counted likewise. A percentage is null where the mean size is within the margin. Agreement between methods doesn't show that they're right.", "quantities": [{"quantity": "the barrier from the start, in eV", "methods_and_checks": ["Plane-wave PAW DFT, with waves that fade out about a cutoff of 510 eV and end at 561, the one k-point (¼, ¼, ¼) and 0.01 eV of Gaussian smearing. A learned potential proposed each route, and r²SCAN and HSE06 each relaxed its ends and its elastic band, unless a member's note says otherwise. The other hybrids are single points on HSE06's path, and the other functionals on r²SCAN's. Each member has its own lowest route, so the partner atoms can differ, as well as what the series changes. A route has a start and an end. Each is this route's own local minimum, with the reactants or the products side by side, and their lowest form can lie well under it. A site alone was relaxed once from the clean stack's structure, with no search for lower forms. Against 10 measured activation energies of H₂'s reaction with dangling bonds and of the H's loss, with zero-point terms, HSE06 was 0.35 eV off on average (16% of their size). That missed our marks, but beat predicting no change between like cases. The others' mean misses were: HISS 0.36 eV (17%), r²SCAN 0.39 eV (18%). At the Si and Ge of a channel, its barriers counted from H₂ in the gas were on average 0.33 eV too low (21%), and its energies to free an H atom 0.48 eV too high (18%). Some of the measured barriers count from H₂ dissolved in the oxide, which could move that first error by 0.1 eV (6%) either way. Those are all in Si, SiGe, SiC or SiO₂, and no other material's, passivant's or step's energy was checked."], "members": [{"member": "a dangling bond on Si, backed by three Si, at H111, 0.6 Å into the Si from interface 1, the upper (001) face of Si under HfO₂", "note": "In HSE06 and r²SCAN the H that is given off ends bonded to Si91, and not as a free atom. In HSE06 and r²SCAN the program warned that an end may lie above its minimum, which would make the barrier from it too low. In HSE06 the path passes a well of at least 0.58 eV, so it is more than one step, and only one of its tops was climbed. In r²SCAN the path passes a well of at least 0.27 eV, so it is more than one step, and only one of its tops was climbed.", "HSE06": 1.51, "HISS": 1.62, "LC-ωPBE": 1.55, "r²SCAN": 1.46, "r²SCAN+rVV10": 1.46, "RPBE": 1.3}, {"member": "a dangling bond on Si, backed by two Si and one O, at H113, 0.4 Å into the Si from interface 1, the upper (001) face of Si under HfO₂", "note": "The two functionals' paths differ, so only the values on HSE06's, whose climbed top is the lower, are given here. In HSE06 and r²SCAN the H that is given off ends bonded to Si93 and Si102, and not as a free atom. In HSE06 the program warned that an end may lie above its minimum, which would make the barrier from it too low. In HSE06 the path passes a well of at least 0.21 eV, so it is more than one step, and only one of its tops was climbed. In HSE06 the path dips at least 0.21 eV under its start on that side of the top, so the barrier from that dip is higher. HSE06's band came to another top than r²SCAN's, with an atom over 0.7 Å away. So their barriers differ by the route as well as by the functional, and the top's vibrations aren't those of HSE06's.", "HSE06": 0.6, "HISS": 0.69, "LC-ωPBE": 0.71}, {"member": "a dangling bond on Si, backed by two Si and one O, at H122, 0.6 Å into the Si from interface 2, the lower (001) face of Si under HfO₂", "note": "In HSE06 and r²SCAN the H that is given off ends bonded to Si15, and not as a free atom. In HSE06 the program warned that an end may lie above its minimum, which would make the barrier from it too low. In HSE06 the path passes a well of at least 1.10 eV, so it is more than one step, and only one of its tops was climbed. In HSE06 the path dips at least 1.10 eV under its start on that side of the top, so the barrier from that dip is higher. In r²SCAN the start reacted as it relaxed, so it was relaxed again with Si4–O238 held apart, at about a learned potential's distance. It is no minimum, and energies that count from it depend on that distance. In r²SCAN the path passes a well of at least 1.17 eV, so it is more than one step, and only one of its tops was climbed. In r²SCAN the path dips at least 1.17 eV under its start on that side of the top, so the barrier from that dip is higher. The two paths differ in whether O197–Hf215 changes, so some of the functionals' spread may come from that.", "HSE06": 0.89, "HISS": 1.1, "LC-ωPBE": 1.15, "r²SCAN": 0.72, "r²SCAN+rVV10": 0.72, "RPBE": 0.56}], "agreement": {"margin": 0.05, "all methods": {"on_each_member's_sign": {"agree": 3, "disagree": 0}, "on_each_pair's_order": {"agree": 3, "disagree": 0}}, "HISS against HSE06": {"on_each_member's_sign": {"agree": 3, "disagree": 0}, "on_each_pair's_order": {"agree": 3, "disagree": 0}, "mean_difference": 0.137, "mean_absolute_difference_as_percent_of_the_mean_size": 13.7, "mean_absolute_difference_in_changes_between_members_as_percent_of_their_mean_size": 13.2}, "LC-ωPBE against HSE06": {"on_each_member's_sign": {"agree": 3, "disagree": 0}, "on_each_pair's_order": {"agree": 3, "disagree": 0}, "mean_difference": 0.137, "mean_absolute_difference_as_percent_of_the_mean_size": 13.7, "mean_absolute_difference_in_changes_between_members_as_percent_of_their_mean_size": 24.2}, "r²SCAN against HSE06": {"on_each_member's_sign": {"agree": 2, "disagree": 0}, "on_each_pair's_order": {"agree": 1, "disagree": 0}, "mean_difference": -0.11, "mean_absolute_difference_as_percent_of_the_mean_size": 9.2, "mean_absolute_difference_in_changes_between_members_as_percent_of_their_mean_size": 19.4}, "r²SCAN+rVV10 against HSE06": {"on_each_member's_sign": {"agree": 2, "disagree": 0}, "on_each_pair's_order": {"agree": 1, "disagree": 0}, "mean_difference": -0.11, "mean_absolute_difference_as_percent_of_the_mean_size": 9.2, "mean_absolute_difference_in_changes_between_members_as_percent_of_their_mean_size": 19.4}, "RPBE against HSE06": {"on_each_member's_sign": {"agree": 2, "disagree": 0}, "on_each_pair's_order": {"agree": 1, "disagree": 0}, "mean_difference": -0.27, "mean_absolute_difference_as_percent_of_the_mean_size": 22.5, "mean_absolute_difference_in_changes_between_members_as_percent_of_their_mean_size": 19.4}}}, {"quantity": "the reverse barrier, in eV", "methods_and_checks": ["Plane-wave PAW DFT, with waves that fade out about a cutoff of 510 eV and end at 561, the one k-point (¼, ¼, ¼) and 0.01 eV of Gaussian smearing. A learned potential proposed each route, and r²SCAN and HSE06 each relaxed its ends and its elastic band, unless a member's note says otherwise. The other hybrids are single points on HSE06's path, and the other functionals on r²SCAN's. Each member has its own lowest route, so the partner atoms can differ, as well as what the series changes. A route has a start and an end. Each is this route's own local minimum, with the reactants or the products side by side, and their lowest form can lie well under it. A site alone was relaxed once from the clean stack's structure, with no search for lower forms. Against 10 measured activation energies of H₂'s reaction with dangling bonds and of the H's loss, with zero-point terms, HSE06 was 0.35 eV off on average (16% of their size). That missed our marks, but beat predicting no change between like cases. The others' mean misses were: HISS 0.36 eV (17%), r²SCAN 0.39 eV (18%). At the Si and Ge of a channel, its barriers counted from H₂ in the gas were on average 0.33 eV too low (21%), and its energies to free an H atom 0.48 eV too high (18%). Some of the measured barriers count from H₂ dissolved in the oxide, which could move that first error by 0.1 eV (6%) either way. Those are all in Si, SiGe, SiC or SiO₂, and no other material's, passivant's or step's energy was checked."], "members": [{"member": "a dangling bond on Si, backed by three Si, at H111, 0.6 Å into the Si from interface 1, the upper (001) face of Si under HfO₂", "note": "In HSE06 and r²SCAN the H that is given off ends bonded to Si91, and not as a free atom. In HSE06 and r²SCAN the program warned that an end may lie above its minimum, which would make the barrier from it too low. In HSE06 the path passes a well of at least 0.58 eV, so it is more than one step, and only one of its tops was climbed. In r²SCAN the path passes a well of at least 0.27 eV, so it is more than one step, and only one of its tops was climbed.", "HSE06": 1.16, "HISS": 1.2, "LC-ωPBE": 1.12, "r²SCAN": 1.19, "r²SCAN+rVV10": 1.18, "RPBE": 1.23}, {"member": "a dangling bond on Si, backed by two Si and one O, at H113, 0.4 Å into the Si from interface 1, the upper (001) face of Si under HfO₂", "note": "The two functionals' paths differ, so only the values on HSE06's, whose climbed top is the lower, are given here. In HSE06 and r²SCAN the H that is given off ends bonded to Si93 and Si102, and not as a free atom. In HSE06 the program warned that an end may lie above its minimum, which would make the barrier from it too low. In HSE06 the path passes a well of at least 0.21 eV, so it is more than one step, and only one of its tops was climbed. In HSE06 the path dips at least 0.21 eV under its start on that side of the top, so the barrier from that dip is higher. HSE06's band came to another top than r²SCAN's, with an atom over 0.7 Å away. So their barriers differ by the route as well as by the functional, and the top's vibrations aren't those of HSE06's.", "HSE06": 0.89, "HISS": 0.95, "LC-ωPBE": 0.77}, {"member": "a dangling bond on Si, backed by two Si and one O, at H122, 0.6 Å into the Si from interface 2, the lower (001) face of Si under HfO₂", "note": "In HSE06 and r²SCAN the H that is given off ends bonded to Si15, and not as a free atom. In HSE06 the program warned that an end may lie above its minimum, which would make the barrier from it too low. In HSE06 the path passes a well of at least 1.10 eV, so it is more than one step, and only one of its tops was climbed. In HSE06 the path dips at least 1.10 eV under its start on that side of the top, so the barrier from that dip is higher. In r²SCAN the start reacted as it relaxed, so it was relaxed again with Si4–O238 held apart, at about a learned potential's distance. It is no minimum, and energies that count from it depend on that distance. In r²SCAN the path passes a well of at least 1.17 eV, so it is more than one step, and only one of its tops was climbed. In r²SCAN the path dips at least 1.17 eV under its start on that side of the top, so the barrier from that dip is higher. The two paths differ in whether O197–Hf215 changes, so some of the functionals' spread may come from that.", "HSE06": 1.34, "HISS": 1.51, "LC-ωPBE": 1.55, "r²SCAN": 1.33, "r²SCAN+rVV10": 1.3, "RPBE": 1.13}], "agreement": {"margin": 0.05, "all methods": {"on_each_member's_sign": {"agree": 3, "disagree": 0}, "on_each_pair's_order": {"agree": 2, "disagree": 1}}, "HISS against HSE06": {"on_each_member's_sign": {"agree": 3, "disagree": 0}, "on_each_pair's_order": {"agree": 3, "disagree": 0}, "mean_difference": 0.09, "mean_absolute_difference_as_percent_of_the_mean_size": 8.0, "mean_absolute_difference_in_changes_between_members_as_percent_of_their_mean_size": 28.9}, "LC-ωPBE against HSE06": {"on_each_member's_sign": {"agree": 3, "disagree": 0}, "on_each_pair's_order": {"agree": 3, "disagree": 0}, "mean_difference": 0.0167, "mean_absolute_difference_as_percent_of_the_mean_size": 10.9, "mean_absolute_difference_in_changes_between_members_as_percent_of_their_mean_size": 73.3}, "r²SCAN against HSE06": {"on_each_member's_sign": {"agree": 2, "disagree": 0}, "on_each_pair's_order": {"agree": 1, "disagree": 0}, "mean_difference": 0.01, "mean_absolute_difference_as_percent_of_the_mean_size": 1.6, "mean_absolute_difference_in_changes_between_members_as_percent_of_their_mean_size": 22.2}, "r²SCAN+rVV10 against HSE06": {"on_each_member's_sign": {"agree": 2, "disagree": 0}, "on_each_pair's_order": {"agree": 1, "disagree": 0}, "mean_difference": -0.01, "mean_absolute_difference_as_percent_of_the_mean_size": 2.4, "mean_absolute_difference_in_changes_between_members_as_percent_of_their_mean_size": 33.3}, "RPBE against HSE06": {"on_each_member's_sign": {"agree": 2, "disagree": 0}, "on_each_pair's_order": {"agree": 0, "disagree": 1}, "mean_difference": -0.07, "mean_absolute_difference_as_percent_of_the_mean_size": 11.2, "mean_absolute_difference_in_changes_between_members_as_percent_of_their_mean_size": 155.6}}}, {"quantity": "the reaction energy, in eV", "methods_and_checks": ["Plane-wave PAW DFT, with waves that fade out about a cutoff of 510 eV and end at 561, the one k-point (¼, ¼, ¼) and 0.01 eV of Gaussian smearing. A learned potential proposed each route, and r²SCAN and HSE06 each relaxed its ends and its elastic band, unless a member's note says otherwise. The other hybrids are single points on HSE06's path, and the other functionals on r²SCAN's. Each member has its own lowest route, so the partner atoms can differ, as well as what the series changes. A route has a start and an end. Each is this route's own local minimum, with the reactants or the products side by side, and their lowest form can lie well under it. A site alone was relaxed once from the clean stack's structure, with no search for lower forms. Against 10 measured activation energies of H₂'s reaction with dangling bonds and of the H's loss, with zero-point terms, HSE06 was 0.35 eV off on average (16% of their size). That missed our marks, but beat predicting no change between like cases. The others' mean misses were: HISS 0.36 eV (17%), r²SCAN 0.39 eV (18%). At the Si and Ge of a channel, its barriers counted from H₂ in the gas were on average 0.33 eV too low (21%), and its energies to free an H atom 0.48 eV too high (18%). Some of the measured barriers count from H₂ dissolved in the oxide, which could move that first error by 0.1 eV (6%) either way. Those are all in Si, SiGe, SiC or SiO₂, and no other material's, passivant's or step's energy was checked."], "members": [{"member": "a dangling bond on Si, backed by three Si, at H111, 0.6 Å into the Si from interface 1, the upper (001) face of Si under HfO₂", "note": "In HSE06 and r²SCAN the H that is given off ends bonded to Si91, and not as a free atom. In HSE06 and r²SCAN the program warned that an end may lie above its minimum, which would make the barrier from it too low. In HSE06 the path passes a well of at least 0.58 eV, so it is more than one step, and only one of its tops was climbed. In r²SCAN the path passes a well of at least 0.27 eV, so it is more than one step, and only one of its tops was climbed.", "HSE06": 0.35, "HISS": 0.42, "LC-ωPBE": 0.42, "r²SCAN": 0.27, "r²SCAN+rVV10": 0.29, "RPBE": 0.07}, {"member": "a dangling bond on Si, backed by two Si and one O, at H113, 0.4 Å into the Si from interface 1, the upper (001) face of Si under HfO₂", "note": "In HSE06 and r²SCAN the H that is given off ends bonded to Si93 and Si102, and not as a free atom. In HSE06 the program warned that an end may lie above its minimum, which would make the barrier from it too low. In HSE06 the path passes a well of at least 0.21 eV, so it is more than one step, and only one of its tops was climbed. In HSE06 the path dips at least 0.21 eV under its start on that side of the top, so the barrier from that dip is higher. HSE06's band came to another top than r²SCAN's, with an atom over 0.7 Å away. So their barriers differ by the route as well as by the functional, and the top's vibrations aren't those of HSE06's.", "HSE06": -0.29, "HISS": -0.26, "LC-ωPBE": -0.06, "r²SCAN": -0.33, "r²SCAN+rVV10": -0.32, "RPBE": -0.37}, {"member": "a dangling bond on Si, backed by two Si and one O, at H122, 0.6 Å into the Si from interface 2, the lower (001) face of Si under HfO₂", "note": "In HSE06 and r²SCAN the H that is given off ends bonded to Si15, and not as a free atom. In HSE06 the program warned that an end may lie above its minimum, which would make the barrier from it too low. In HSE06 the path passes a well of at least 1.10 eV, so it is more than one step, and only one of its tops was climbed. In HSE06 the path dips at least 1.10 eV under its start on that side of the top, so the barrier from that dip is higher. In r²SCAN the start reacted as it relaxed, so it was relaxed again with Si4–O238 held apart, at about a learned potential's distance. It is no minimum, and energies that count from it depend on that distance. In r²SCAN the path passes a well of at least 1.17 eV, so it is more than one step, and only one of its tops was climbed. In r²SCAN the path dips at least 1.17 eV under its start on that side of the top, so the barrier from that dip is higher. The two paths differ in whether O197–Hf215 changes, so some of the functionals' spread may come from that.", "HSE06": -0.46, "HISS": -0.4, "LC-ωPBE": -0.39, "r²SCAN": -0.61, "r²SCAN+rVV10": -0.58, "RPBE": -0.57}], "agreement": {"margin": 0.05, "all methods": {"on_each_member's_sign": {"agree": 3, "disagree": 0}, "on_each_pair's_order": {"agree": 3, "disagree": 0}}, "HISS against HSE06": {"on_each_member's_sign": {"agree": 3, "disagree": 0}, "on_each_pair's_order": {"agree": 3, "disagree": 0}, "mean_difference": 0.0533, "mean_absolute_difference_as_percent_of_the_mean_size": 14.5, "mean_absolute_difference_in_changes_between_members_as_percent_of_their_mean_size": 4.9}, "LC-ωPBE against HSE06": {"on_each_member's_sign": {"agree": 3, "disagree": 0}, "on_each_pair's_order": {"agree": 3, "disagree": 0}, "mean_difference": 0.123, "mean_absolute_difference_as_percent_of_the_mean_size": 33.6, "mean_absolute_difference_in_changes_between_members_as_percent_of_their_mean_size": 19.8}, "r²SCAN against HSE06": {"on_each_member's_sign": {"agree": 3, "disagree": 0}, "on_each_pair's_order": {"agree": 3, "disagree": 0}, "mean_difference": -0.09, "mean_absolute_difference_as_percent_of_the_mean_size": 24.5, "mean_absolute_difference_in_changes_between_members_as_percent_of_their_mean_size": 13.6}, "r²SCAN+rVV10 against HSE06": {"on_each_member's_sign": {"agree": 3, "disagree": 0}, "on_each_pair's_order": {"agree": 3, "disagree": 0}, "mean_difference": -0.07, "mean_absolute_difference_as_percent_of_the_mean_size": 19.1, "mean_absolute_difference_in_changes_between_members_as_percent_of_their_mean_size": 11.1}, "RPBE against HSE06": {"on_each_member's_sign": {"agree": 3, "disagree": 0}, "on_each_pair's_order": {"agree": 3, "disagree": 0}, "mean_difference": -0.157, "mean_absolute_difference_as_percent_of_the_mean_size": 42.7, "mean_absolute_difference_in_changes_between_members_as_percent_of_their_mean_size": 24.7}}}, {"quantity": "the top's height over the separated reactants, with the site neutral, any molecule in the gas and any carrier at the band edge of Si, in eV", "methods_and_checks": ["Plane-wave PAW DFT, with waves that fade out about a cutoff of 510 eV and end at 561, the one k-point (¼, ¼, ¼) and 0.01 eV of Gaussian smearing. A learned potential proposed each route, and r²SCAN and HSE06 each relaxed its ends and its elastic band, unless a member's note says otherwise. The other hybrids are single points on HSE06's path, and the other functionals on r²SCAN's. Each member has its own lowest route, so the partner atoms can differ, as well as what the series changes. A route has a start and an end. Each is this route's own local minimum, with the reactants or the products side by side, and their lowest form can lie well under it. A site alone was relaxed once from the clean stack's structure, with no search for lower forms. Against 10 measured activation energies of H₂'s reaction with dangling bonds and of the H's loss, with zero-point terms, HSE06 was 0.35 eV off on average (16% of their size). That missed our marks, but beat predicting no change between like cases. The others' mean misses were: HISS 0.36 eV (17%), r²SCAN 0.39 eV (18%). At the Si and Ge of a channel, its barriers counted from H₂ in the gas were on average 0.33 eV too low (21%), and its energies to free an H atom 0.48 eV too high (18%). Some of the measured barriers count from H₂ dissolved in the oxide, which could move that first error by 0.1 eV (6%) either way. Those are all in Si, SiGe, SiC or SiO₂, and no other material's, passivant's or step's energy was checked."], "members": [{"member": "a dangling bond on Si, backed by three Si, at H111, 0.6 Å into the Si from interface 1, the upper (001) face of Si under HfO₂", "note": "In HSE06 and r²SCAN the H that is given off ends bonded to Si91, and not as a free atom. In HSE06 and r²SCAN the program warned that an end may lie above its minimum, which would make the barrier from it too low. In HSE06 the path passes a well of at least 0.58 eV, so it is more than one step, and only one of its tops was climbed. In r²SCAN the path passes a well of at least 0.27 eV, so it is more than one step, and only one of its tops was climbed.", "HSE06": 1.5, "HISS": 1.51, "LC-ωPBE": 1.48, "r²SCAN": 1.21, "r²SCAN+rVV10": 0.98, "RPBE": 1.97}, {"member": "a dangling bond on Si, backed by two Si and one O, at H113, 0.4 Å into the Si from interface 1, the upper (001) face of Si under HfO₂", "note": "The two functionals' paths differ, so only the values on HSE06's, whose climbed top is the lower, are given here. In HSE06 and r²SCAN the H that is given off ends bonded to Si93 and Si102, and not as a free atom. In HSE06 the program warned that an end may lie above its minimum, which would make the barrier from it too low. In HSE06 the path passes a well of at least 0.21 eV, so it is more than one step, and only one of its tops was climbed. In HSE06 the path dips at least 0.21 eV under its start on that side of the top, so the barrier from that dip is higher. HSE06's band came to another top than r²SCAN's, with an atom over 0.7 Å away. So their barriers differ by the route as well as by the functional, and the top's vibrations aren't those of HSE06's.", "HSE06": 0.47, "HISS": 0.48, "LC-ωPBE": 0.49}, {"member": "a dangling bond on Si, backed by two Si and one O, at H122, 0.6 Å into the Si from interface 2, the lower (001) face of Si under HfO₂", "note": "In HSE06 and r²SCAN the H that is given off ends bonded to Si15, and not as a free atom. In HSE06 the program warned that an end may lie above its minimum, which would make the barrier from it too low. In HSE06 the path passes a well of at least 1.10 eV, so it is more than one step, and only one of its tops was climbed. In HSE06 the path dips at least 1.10 eV under its start on that side of the top, so the barrier from that dip is higher. In r²SCAN the start reacted as it relaxed, so it was relaxed again with Si4–O238 held apart, at about a learned potential's distance. It is no minimum, and energies that count from it depend on that distance. In r²SCAN the path passes a well of at least 1.17 eV, so it is more than one step, and only one of its tops was climbed. In r²SCAN the path dips at least 1.17 eV under its start on that side of the top, so the barrier from that dip is higher. The two paths differ in whether O197–Hf215 changes, so some of the functionals' spread may come from that.", "HSE06": 0.71, "HISS": 0.81, "LC-ωPBE": 0.89, "r²SCAN": 0.41, "r²SCAN+rVV10": 0.18, "RPBE": 1.01}], "agreement": {"margin": 0.05, "all methods": {"on_each_member's_sign": {"agree": 3, "disagree": 0}, "on_each_pair's_order": {"agree": 3, "disagree": 0}}, "HISS against HSE06": {"on_each_member's_sign": {"agree": 3, "disagree": 0}, "on_each_pair's_order": {"agree": 3, "disagree": 0}, "mean_difference": 0.04, "mean_absolute_difference_as_percent_of_the_mean_size": 4.5, "mean_absolute_difference_in_changes_between_members_as_percent_of_their_mean_size": 8.7}, "LC-ωPBE against HSE06": {"on_each_member's_sign": {"agree": 3, "disagree": 0}, "on_each_pair's_order": {"agree": 3, "disagree": 0}, "mean_difference": 0.06, "mean_absolute_difference_as_percent_of_the_mean_size": 8.2, "mean_absolute_difference_in_changes_between_members_as_percent_of_their_mean_size": 19.4}, "r²SCAN against HSE06": {"on_each_member's_sign": {"agree": 2, "disagree": 0}, "on_each_pair's_order": {"agree": 1, "disagree": 0}, "mean_difference": -0.295, "mean_absolute_difference_as_percent_of_the_mean_size": 26.7, "mean_absolute_difference_in_changes_between_members_as_percent_of_their_mean_size": 1.3}, "r²SCAN+rVV10 against HSE06": {"on_each_member's_sign": {"agree": 2, "disagree": 0}, "on_each_pair's_order": {"agree": 1, "disagree": 0}, "mean_difference": -0.525, "mean_absolute_difference_as_percent_of_the_mean_size": 47.5, "mean_absolute_difference_in_changes_between_members_as_percent_of_their_mean_size": 1.3}, "RPBE against HSE06": {"on_each_member's_sign": {"agree": 2, "disagree": 0}, "on_each_pair's_order": {"agree": 1, "disagree": 0}, "mean_difference": 0.385, "mean_absolute_difference_as_percent_of_the_mean_size": 34.8, "mean_absolute_difference_in_changes_between_members_as_percent_of_their_mean_size": 21.5}}}]}